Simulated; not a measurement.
{"material": "amorphous Ta₅₆Nb₃₀Ge₁₄ oxide", "nominal_atomic_percent": {"Ge": 4.08, "Nb": 8.75, "O": 70.85, "Ta": 16.33}, "how_its_cells_were_made": "The learned potential PET-MAD-S 1.6 cooled 6 melts of about 101 atoms (starting temperature 4100 to 4500 K) at 90 to 98 K/ps, with its pressure corrected to DFT's, to 45% of their starting temperature, and then to 300 K in a few ps. VASP, in r²SCAN+rVV10 without spin, then relaxed each glass's atoms and volume at 0 K. Springs kept the hot anions from pairing. So fast a quench leaves more disorder than a real glass has, and the composition may really crystallise or unmix.", "cell": "Number 3 of 6. One cell's values scatter about the glass's.", "atoms_in_the_cell": {"Ge": 4, "Nb": 9, "O": 73, "Ta": 17}, "structure": {"method": "A learned potential's quench, last relaxed in r²SCAN+rVV10 by our DFT code.", "cubic_cell_side_angstrom": 11.519, "positions_angstrom": {"Ge": [[9.76, 0.31, 9.0], [1.85, 6.65, 1.73], [10.31, 8.01, 6.14], [8.91, 3.3, 0.51]], "Nb": [[7.37, 9.27, 10.29], [9.39, 5.58, 9.98], [0.35, 3.66, 1.38], [4.76, 10.71, 0.84], [10.44, 5.13, 4.42], [7.78, 10.46, 2.33], [5.35, 7.0, 0.78], [3.59, 5.15, 3.7], [7.24, 5.31, 3.28]], "O": [[0.02, 1.81, 6.31], [0.12, 7.21, 2.14], [3.76, 6.39, 1.85], [5.63, 2.82, 10.36], [4.97, 8.83, 1.31], [2.39, 8.08, 6.13], [11.06, 6.83, 5.05], [7.7, 2.29, 8.6], [4.24, 6.36, 5.06], [2.77, 1.66, 6.48], [2.8, 3.63, 2.75], [10.48, 1.91, 8.92], [1.92, 7.82, 0.4], [10.35, 4.56, 8.72], [7.48, 4.07, 6.83], [10.79, 6.94, 9.81], [0.04, 4.24, 3.24], [1.55, 1.2, 3.72], [1.35, 5.13, 0.89], [8.19, 4.27, 10.72], [4.82, 3.25, 7.73], [5.07, 11.2, 5.73], [3.34, 10.38, 7.83], [7.25, 10.15, 6.91], [8.79, 8.87, 2.48], [9.62, 0.87, 4.67], [3.24, 0.05, 1.42], [3.1, 7.88, 8.47], [7.4, 1.1, 5.99], [5.73, 6.37, 7.45], [5.56, 5.09, 0.37], [8.06, 6.14, 8.87], [1.42, 3.45, 8.02], [5.03, 8.67, 6.64], [9.67, 9.42, 5.34], [3.66, 9.9, 10.83], [8.94, 0.29, 2.17], [7.67, 3.97, 1.72], [8.88, 3.86, 4.13], [7.2, 5.98, 5.01], [7.25, 10.12, 0.49], [4.27, 7.1, 10.73], [7.11, 1.87, 3.32], [9.26, 6.13, 3.11], [10.88, 10.78, 9.76], [8.21, 11.49, 9.83], [4.11, 1.16, 3.7], [9.67, 11.42, 7.32], [2.03, 6.18, 3.46], [7.37, 10.77, 4.23], [11.38, 8.54, 7.43], [7.65, 2.0, 0.16], [1.25, 10.63, 6.21], [5.75, 0.77, 8.21], [4.62, 2.41, 1.39], [10.45, 8.81, 0.27], [5.98, 9.63, 9.16], [6.77, 6.74, 2.2], [9.98, 2.61, 1.86], [8.97, 8.89, 9.37], [1.35, 2.17, 1.11], [5.46, 4.64, 3.22], [10.67, 4.25, 6.08], [8.95, 7.06, 6.65], [10.57, 3.93, 11.48], [3.15, 5.44, 7.47], [3.05, 4.04, 5.24], [5.54, 0.21, 11.0], [9.31, 6.38, 0.36], [5.51, 2.45, 5.36], [5.84, 11.21, 2.41], [6.84, 7.69, 11.06], [1.23, 9.04, 9.48]], "Ta": [[8.57, 10.91, 5.89], [1.4, 0.87, 5.57], [6.0, 3.33, 0.6], [1.8, 9.21, 7.45], [2.9, 8.33, 10.39], [5.82, 0.8, 4.4], [8.94, 1.99, 3.42], [2.93, 1.77, 2.38], [9.89, 7.48, 1.7], [6.47, 2.42, 7.05], [7.45, 5.93, 6.98], [10.82, 8.83, 9.99], [5.23, 10.34, 7.42], [3.13, 3.6, 7.03], [11.15, 3.2, 7.68], [6.71, 1.3, 9.88], [3.99, 7.04, 6.8]]}}, "density": {"method": "The volume that VASP's r²SCAN+rVV10 gave after the learned potential's quench.", "known_error": "It was 4% from the measured density (root mean square) in 45 oxide glasses and dense films.", "g_per_cm3": 5.83}, "thermal_conductivity": {"method": "Calculated by the harmonic theory of Allen and Feldman, in r²SCAN+rVV10 without spin, by our plane-wave PAW DFT code. That relaxed the cell's atoms again at its volume, to 0.003 eV/Å, and found its force constants by perturbation theory, at 500 eV and Γ. They were interpolated to 4×4×4 wavevectors, with the long-ranged forces of the Born charges. A mode's diffusivity sums its couplings to the others by the heat flux, and we gave that sum's delta function a Gaussian's standard deviation of 1.1 meV, which is four spacings of the lower half of the modes. The modes have Bose–Einstein statistics, and the structure is frozen at every temperature. Anharmonicity, the long free paths of sound waves, any electrons' heat and a film's interfaces are left out.", "known_error": "It usually reads low, and it failed its check on films. For about 55 bulk oxide glasses at room temperature, it gave a median 0.8 of the measured value, and 0.65 to 1.1 for eight in ten. About a quarter of those were measured as diffusivities, which we multiplied by our own heat capacities. For 19 oxide and nitride films the median was 0.8 too, but that range was 0.5 to 1.6, and it predicted the changes between one laboratory's films no better than assuming none. In–Zn and In–Ga–Zn oxides read 0.45 to 0.75, and no oxide of Hf or Zr could be checked. Other temperatures are nearly unchecked, and the cold values can be much lower still, as Si₃N₄'s was at 100 K.", "at_300_k_w_per_m_k": 0.645, "along_x_y_and_z_at_300_k_w_per_m_k": [0.588, 0.709, 0.638], "by_temperature_w_per_m_k": {"100 K": 0.343, "150 K": 0.459, "200 K": 0.541, "250 K": 0.6, "300 K": 0.645, "400 K": 0.704, "500 K": 0.739, "600 K": 0.76}}, "dielectric_response": {"method": "Perturbation theory in r²SCAN+rVV10 by our DFT code, on a shifted 2×2×2 mesh, with the ions' part from the harmonic modes at Γ. One soft mode can dominate that part in a cell.", "known_error": "These weren't themselves checked against measurements. In 356 oxide cells both constants were a median 2% above those of a method in VASP, whose static constant erred by about 25% against measured oxides. That one was 1.6 to 1.8 times too high for five of nine films with much La or Zr, and only 0.4 to 0.6 of the four highest measured constants, those of Nb₂O₅, SrTa₂O₆, LaLuO₃ and a bismuth borate.", "electronic_dielectric_constant": 4.07, "static_dielectric_constant": 19.9, "mean_born_charges_e": {"Ge": 4.14, "Nb": 6.21, "O": -2.45, "Ta": 6.28}}, "run_times": ["r²SCAN+rVV10 relaxation, perturbation theory with a field and Allen–Feldman sums in our DFT code (103 atoms): 649 s on 16 vCPUs (AMD EPYC)."]}